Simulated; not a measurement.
{"formula": "La2LuS3", "space_group": "P-3m1", "property": "relaxed structure and formation energy", "method": {"name": "r²SCAN", "program": "dft", "known_error": "On compounds other than oxides and halides in our tests, it missed measured formation enthalpies by 0.06 eV per atom and volumes by 1.6% on average. Its competing phases and elements may have used any of our builds. Put on one zero, their energies agreed within 0.13 meV per atom in nine of ten, but about one magnetic run in fifty ended in another state."}, "notes": ["A learned potential took the relaxation's first steps, and DFT finished it. No distortion of lower symmetry was looked for, except any that an order of spins or orbitals brings, so the crystal may be unstable against one.", "The hull is built from a list of measured and predicted phases of these elements, in the same method. Most of those were relaxed by a learned potential and then loosely by DFT, which in a few left the potential's cell as it was.", "The states at the Fermi level are averaged over about 0.1 eV.", "A label such as S1 counts that element's sites, in the structure's order.", "The formation energy is relative to double hcp La, hcp Lu (ferromagnetic in r²SCAN, unlike the real metal; the moments lower that metal by about 25 meV per Lu atom) and orthorhombic S₈.", "Our list of phases has no other structure of this formula, so none was compared."], "values": {"formation_energy_eV_per_atom": -2.313, "energy_above_hull_meV_per_atom": 11, "cohesive_energy_eV_per_atom": 5.82, "band_gap_eV": 0.0, "states_at_fermi_level_per_eV_per_atom": 0.48, "unenhanced_sommerfeld_coefficient_mJ_per_K2_per_mol_of_atoms": 1.13, "density_g_per_cm3": 6.51, "volume_Å3_per_atom": 23.34, "magnetic_order": "none", "dimensions_of_bonding": 3, "is_polar": false, "nearest_neighbours_Å": {"Lu–S": 2.72, "La–S": 2.9}, "neighbours": {"La": "6 S (3 at 2.90 and 3 at 2.97 Å) and 6 La at 3.99 Å [LaS₆ octahedron, angles 84 to 94°]", "Lu": "6 S at 2.72 Å [LuS₆ octahedron, angles 86 to 94°]", "S1": "6 La at 2.90 Å", "S2": "3 Lu at 2.72 Å and 3 La at 2.97 Å"}, "shortest_distances_of_other_pairs_Å": {"Lu–Lu": 3.99}, "lowest_mixture_of_other_formulas": [{"formula": "LaLuS2", "space_group": "R-3m", "share_of_atoms": 0.667, "formation_energy_eV_per_atom": -2.269, "structure_is_by_analogy": true}, {"formula": "LaS", "space_group": "Fm-3m", "share_of_atoms": 0.333, "formation_energy_eV_per_atom": -2.435, "structure_is_from": "the Materials Project"}], "energy_above_that_mixture_meV_per_atom": 11}, "structure": {"cell": {"a": 3.988, "c": 10.166}, "sites": [["La", "2d", "1/3", "2/3", 0.3272], ["Lu", "1a", 0, 0, 0], ["S", "1b", 0, 0, 0.5], ["S", "2d", "1/3", "2/3", 0.8579]], "relaxed_in": "r²SCAN", "before_relaxation": {"source": "a calculated one from the Open Quantum Materials Database", "space_group": "P-3m1", "cell": {"a": 3.998, "c": 10.055}, "sites": [["La", "2d", "1/3", "2/3", 0.3278], ["Lu", "1a", 0, 0, 0], ["S", "1b", 0, 0, 0.5], ["S", "2d", "1/3", "2/3", 0.8561]]}}, "notes_on_the_results": {"notes": ["Through its 6 S, La shares edges with 9 La and 3 Lu, and corners with 3 La (La–S–La 180°) and 3 Lu. Through its 6 S, Lu shares edges with 6 La and 6 Lu, and corners with 6 La.", "The relaxed crystal is itself among the listed phases, one from OQMD.", "No lower state came from starting with parallel or opposed spins."]}, "run_times": {"relaxation_and_ground_state": ["The learned potential PET-MAD, first guess at the structure, which DFT may not use (6 atoms): 18 s on 4 vCPUs (Intel Xeon).", "r²SCAN single point, 10 runs: from 8 s (6 atoms, 243 k-points, light settings) to 21 s (12 atoms, 144 k-points, spin-polarised, light settings) on 4 vCPUs (Intel Xeon), summing to 2.4 min.", "r²SCAN single point, 2 runs (12 atoms, 144 k-points, spin-polarised, light settings): 15 to 18 s each on 16 vCPUs (Intel Xeon).", "r²SCAN relaxation (6 atoms, 243 k-points, 5 steps): 14 s on 4 vCPUs (Intel Xeon).", "r²SCAN single point with band energies (6 atoms, 400 k-points, bands at 235 k-points): 12 s on 16 vCPUs (Intel Xeon).", "Together these used 24 vCPU-minutes."]}}